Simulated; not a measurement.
{"formula": "K3SnSe3", "space_group": "P2_1/c", "property": "band gap", "method": {"name": "HSE06, without phonons or spin–orbit coupling, but for the values that name the coupling", "program": "dft", "known_error": "In our tests on 150 semiconductors to which it gave 1 to 4 eV, HSE06 missed the measured gap by 0.3 eV on average, and was up to about 1 eV too narrow in ionic ones."}, "notes": ["HSE06's band edges were sought on its k-mesh, at points where the ground state's bands lie at or near their edges, and where its own levels pointed to a narrower gap. So a place that symmetry doesn't fix is usually taken from those bands, and is only rough.", "The change that spin–orbit coupling makes to the gap is from HSE06 made self-consistent with it.", "Coordinates of k are in the reciprocal axes of the conventional cell."], "caution": "The crystal's structure or ground state is in some doubt; see the notes after the results.", "values": {"band_gap_eV": 2.58, "gap_type": "indirect, but nearly direct", "valence_top_at": "zone-boundary point k = (0.5, 0, 0)", "conduction_bottom_at": "near k = (0.36, 0, 0.22)", "least_direct_gap_eV": 2.59, "least_direct_gap_at": "zone-boundary point k = (0.5, 0, 0)", "band_gap_with_spin_orbit_eV": 2.55, "least_direct_gap_with_spin_orbit_eV": 2.57}, "structure": {"cell": {"a": 9.016, "b": 12.736, "c": 8.868, "beta": 115.48}, "sites": [["K", "4e", -0.0001, 0.1632, 0.0144], ["K", "4e", 0.2267, 0.5692, 0.2112], ["K", "4e", 0.4376, 0.2112, 0.8138], ["Sn", "4e", 0.3402, 0.5078, 0.8705], ["Se", "4e", 0.1699, 0.1296, 0.4312], ["Se", "4e", 0.2426, 0.6928, 0.8781], ["Se", "4e", 0.3457, 0.0301, 0.0933]], "relaxed_in": "r²SCAN+rVV10", "starting_structure": "a calculated one from the Materials Project"}, "ground_state": {"method": "r²SCAN+rVV10", "program": "dft", "energy_above_hull_meV_per_atom": 0, "band_gap_eV": 2.1, "band_gap_with_spin_orbit_eV": 2.08, "magnetic_order": "none"}, "notes_on_the_results": {"notes": ["At their nearest, the two edges' k-points lie 0.16 Å⁻¹ apart.", "The remaining notes are on the crystal's structure and ground state.", "Learned potentials relaxed some other structures of this formula and put them higher, and DFT didn't calculate them, so one may still be lower."]}, "run_times": {"this_property": ["HSE06 single point with band energies, 2 runs (28 atoms, 6 k-points): 33 s (bands at 2 k-points) and 38 s (bands at 8 k-points) on 32 vCPUs (AMD EPYC).", "HSE06+SOC single point with band energies (28 atoms, 6 k-points, bands at 2 k-points): 2.5 min on 32 vCPUs (AMD EPYC).", "Together these used 2.0 vCPU-hours."]}}